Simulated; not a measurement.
{"formula": "Sr4Mn3Ge3O15", "space_group": "P6_3/m", "property": "magnetic moments under pressure", "method": {"name": "r²SCAN+U (U = 1.7 eV on Mn), from cells of slightly less and more volume with the shape and atoms relaxed, at 0 K", "program": "dft", "known_error": "In our tests of r²SCAN on three strongly magnetic metals, the net moment's fall with pressure was within 12% of the measured one in two of them, but three times too small in YFe₂, and in 29 crystals whose d ln m/d ln V was 1 or more, another meta-GGA found no magnetic order in half, and typically differed by a factor of two in the rest."}, "notes": ["The remaining notes are on the crystal's structure and ground state.", "r²SCAN+U can choose the wrong magnetic order, or give one to a crystal that really has none."], "caution": "Some of these results are doubtful; see the notes after them.", "values": {"log_moment_slope_with_log_volume": 0.29, "hydrostatic_bulk_modulus_GPa": 106}, "structure": {"cell": {"a": 11.278, "c": 6.086}, "sites": [["Sr", "2c", "1/3", "2/3", 0.25], ["Sr", "6h", 0.115, 0.2782, 0.25], ["Mn", "6g", 0.5, 0, 0], ["Ge", "6h", 0.4076, 0.2225, 0.25], ["O", "6h", 0.0727, 0.6175, 0.25], ["O", "6h", 0.2271, 0.1373, 0.25], ["O", "6h", 0.4335, 0.0798, 0.25], ["O", "12i", 0.162, 0.4757, 0.506]], "relaxed_in": "r²SCAN+U (U = 1.7 eV on Mn)", "starting_structure": "a measured one from the Crystallography Open Database"}, "ground_state": {"method": "r²SCAN+U", "program": "dft", "energy_above_hull_meV_per_atom": 0, "magnetic_order": "ferromagnetic"}, "notes_on_the_results": {"notes": ["With 2% less and more volume (steps of 0.02 in ln V), and the shape and atoms relaxed, in the same magnetic order, the pressure changes by +2.23 and −2.03 GPa, which is a bulk modulus of 106 GPa. Each 1% of volume changes a by 0.32% and c by 0.35%.", "The integral of the spin density's size, which is 0.48 μB per atom, changes by −0.56% when squeezed and by +0.59% when stretched, so d ln m/d ln V is 0.29. The net moment doesn't change.", "A small strain leads to a lower energy, so the structure may be unstable, and these results are for it with its symmetry kept.", "The remaining notes are on the crystal's structure and ground state.", "The ground state's Fermi level lies about 0.5 eV above a gap of about 0.6 eV, with 4 electrons between them for every 50 atoms, and about 0.3 eV below a gap of about 0.9 eV, with 2 holes between them for every 50 atoms.", "The crystal comes out as a metal with its U, which suits insulators: a U favours moments, and an order of charges or orbitals that would open a gap can be missed."]}, "run_times": {"this_property": ["r²SCAN+U relaxation in a fixed cell, 5 runs (50 atoms, 200 k-points, spin-polarised): from 82 s (2 steps) to 3.3 min (5 steps) on 16 vCPUs (AMD EPYC), summing to 10 min."]}}